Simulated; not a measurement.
{"formula": "Li3ScI6", "space_group": "C2", "property": "orbital make-up of the electronic states", "method": {"name": "r²SCAN+rVV10, with Löwdin's projections of the states", "program": "our DFT code", "known_error": "In our tests on 61 crystals, our DFT code and VASP agreed within 0.05 eV on a centre and 1 point on a share nine times in ten, but another choice of orbitals often changes a share by 10 to 60% of itself, and typically moves a centre by 0.1 eV, or by 0.3 for an early metal's d and 0.7 for a metal's p."}, "notes": ["Our DFT code projects the states on free atoms' orbitals, made orthogonal by Löwdin's method, and our own script averages over energy, so counts and shares are approximate.", "A shell's centre is the mean energy of the middle 80% of its filled states, over all its element's atoms, and its marks are the means around their 10% and 90% points. Its count includes its share of the bonds, so a formally empty shell has one too.", "Energies are from the valence-band top, and states are counted down to −17 eV. A shell may have gaps between its marks, so its centre is a mean and needn't be a level. Weight in a distant band can pull a mark far out, and the centre too.", "The shares of the highest filled and the lowest empty state are means over any states that are degenerate with them. Those within 0.3 eV can differ, since a flatter band nearby can outweigh that state.", "The rest of the states lies in shells that aren't named, such as most elements' outer s, or in no orbital, as between the atoms. Most metals' empty p shells aren't projected on, so their neighbours' counts and shares take in part of that weight.", "The d shell of Sc is wide enough to take in part of the neighbours' states, so its weight in the filled states can be too high.", "These states are calculated without spin–orbit coupling, which would split I 5p.", "The remaining notes are on the crystal's structure and ground state.", "The gap of a halide in r²SCAN+rVV10 is typically 25 to 35% too narrow, by our tests.", "With spin–orbit coupling a gap in r²SCAN+rVV10 is usually too narrow, so it needn't be nearer the real one than the gap without."], "values": {"filled_shells": {"Sc 3d": {"electrons_per_atom": 1.6, "centre_eV": null, "lower_mark_eV": null, "upper_mark_eV": -0.9}, "I 5p": {"electrons_per_atom": 5.5, "centre_eV": -1.51, "lower_mark_eV": -2.9, "upper_mark_eV": -0.4}}, "shares_within_0.3_eV_of_the_valence_band_top_percent": {"I 5p": 98, "Sc 3d": 1, "the rest": 1}, "shares_within_0.3_eV_of_the_conduction_band_bottom_percent": {"Sc 3d": 88, "I 5p": 8, "the rest": 4}, "shares_of_the_highest_filled_state_percent": {"I 5p": 99, "the rest": 1}, "shares_of_the_lowest_empty_state_percent": {"Sc 3d": 89, "I 5p": 5, "the rest": 6}}, "structure": {"cell": {"a": 7.272, "b": 12.541, "c": 7.289, "beta": 109.19}, "sites": [["Li", "2a", 0, 0, 0], ["Li", "2a", 0, 0.3429, 0], ["Li", "2b", 0, 0.5143, 0.5], ["Sc", "2a", 0, 0.6711, 0], ["I", "4c", 0.2396, 0.5081, 0.2487], ["I", "4c", 0.244, 0.8337, 0.2419], ["I", "4c", 0.253, 0.1685, 0.2393]], "relaxed_in": "r²SCAN+rVV10", "starting_structure": "a calculated one, made by putting other elements into a structure from the Materials Project or the Crystallography Open Database and relaxing it with the learned potential PET-OMat"}, "ground_state": {"method": "r²SCAN+rVV10", "program": "our DFT code", "energy_above_hull_meV_per_atom": 6, "magnetic_order": "none"}, "notes_on_the_results": {"notes": ["Part of Sc 3d lies far down, among the s bands, which pull its lower mark down to −6.8 eV, and can pull its centre too, which comes out at −1.89 eV, so neither is given as a value."]}, "run_times": {"this_property": ["Our DFT code, r²SCAN+rVV10 single point with density of states (10 atoms, 4×4×4 k-mesh, 648-point k-mesh for the density of states): 69 s on 16 vCPUs (Intel Xeon)."]}}